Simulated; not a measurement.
{"formula": "CaLaAgZn", "space_group": "F-43m", "property": "orbital make-up of the electronic states", "method": {"name": "r²SCAN, with Löwdin's projections of the states", "program": "our DFT code", "known_error": "In our tests on 61 crystals, our DFT code and VASP agreed within 0.05 eV on a centre and 1 point on a share nine times in ten, but another choice of orbitals often changes a share by 10 to 60% of itself, and typically moves a centre by 0.1 eV, or by 0.3 for an early metal's d and 0.7 for a metal's p."}, "notes": ["Our DFT code projects the states on free atoms' orbitals, made orthogonal by Löwdin's method, and our own script averages over energy, so counts and shares are approximate.", "A shell's centre is the mean energy of the middle 80% of its filled states, over all its element's atoms, and its marks are the means around their 10% and 90% points. Its count includes its share of the bonds, so a formally empty shell has one too.", "In our tests against measurement (in arXiv:1505.05245 and arXiv:2007.11150), r²SCAN put the d states of Zn and Cd 1.6 to 3.2 eV too high.", "Energies are from the Fermi level, and states are counted down to −12 eV, or −17 for La 5d and Zn 3d. A shell may have gaps between its marks, so its centre is a mean and needn't be a level. Weight in a distant band can pull a mark far out, and the centre too.", "Densities of states are of both spins, and are converged to about 5%, except beside narrow peaks and in dips. Those at the Fermi level are averaged over about 0.1 eV, so beside a steep edge they take in its tail.", "The rest of the states lies in shells that aren't named, such as most elements' outer s, or in no orbital, as between the atoms. Most metals' empty p shells aren't projected on, so their neighbours' counts and shares take in part of that weight.", "The empty d shell of Ca is projected on for the shares, and not for the counts.", "The d shells of Ca and La are wide enough to take in part of the neighbours' states, so their weight in the filled states and at the Fermi level can be too high.", "The f shell of La is empty in the free atom, so its count is mixed in from other states, and its weight in the filled states and at the Fermi level depends much on the projection."], "values": {"filled_shells": {"La 5d": {"electrons_per_atom": 3.0, "centre_eV": -1.48, "lower_mark_eV": -4.4, "upper_mark_eV": -0.2}, "La 4f": {"electrons_per_atom": 0.1, "centre_eV": -1.26, "lower_mark_eV": -4.9, "upper_mark_eV": -0.1}, "Ag 4d": {"electrons_per_atom": 9.8, "centre_eV": -4.94, "lower_mark_eV": -5.1, "upper_mark_eV": -4.7}, "Zn 3d": {"electrons_per_atom": 10.0, "centre_eV": -7.16, "lower_mark_eV": -7.2, "upper_mark_eV": -7.1}}, "states_at_the_fermi_level_per_eV_per_atom": 0.64, "mean_states_per_eV_per_atom_in_ranges_from_the_fermi_level": {"−1.5 to 0 eV": 0.61, "−0.3 to 0 eV": 0.88, "0 to 0.3 eV": 0.54, "0 to 1.5 eV": 0.72}, "shares_at_the_fermi_level_percent": {"La 5d": 45, "Ca 3d": 14, "La 4f": 5, "Ag 4d": 2, "the rest": 34}, "states_at_the_fermi_level_per_eV_per_atom_of_its_element": {"Ca 3d": 0.36, "La 5d": 1.16, "La 4f": 0.12, "Ag 4d": 0.053, "Zn 3d": 0.007}}, "structure": {"cell": {"a": 7.458}, "sites": [["Ca", "4a", 0, 0, 0], ["La", "4b", 0.5, 0.5, 0.5], ["Ag", "4c", 0.25, 0.25, 0.25], ["Zn", "4d", 0.75, 0.75, 0.75]], "relaxed_in": "r²SCAN", "starting_structure": "a calculated one from the Alexandria database"}, "ground_state": {"method": "r²SCAN", "program": "our DFT code", "energy_above_hull_meV_per_atom": 11, "magnetic_order": "none"}, "notes_on_the_results": {"notes": ["Within 1.5 eV of the Fermi level the density of states, per eV and atom and averaged over about 0.1 eV, is highest (1.15) at +1.10 eV. It stays above half of that from +0.88 to +1.43 eV. Within 1.5 eV of the Fermi level it is lowest (0.22) at the lower end of that range."]}, "run_times": {"this_property": ["Our DFT code, r²SCAN single point with density of states, 2 runs (4 atoms, 8×8×8 k-mesh, 15×15×15 k-mesh for the density of states): 12 to 16 s each on 4 vCPUs (AMD EPYC).", "Of these, the runs added for the analysis of the shells (methods run: r²SCAN) used 64 vCPU-seconds.", "Of these, the runs added for the analysis of the Fermi level (methods run: r²SCAN) used 48 vCPU-seconds.", "A calculation may also rest on runs that weren't added for it."]}}